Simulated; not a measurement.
{"formula": "YPt", "space_group": "Pnma", "property": "relaxed structure and ground state", "method": {"name": "PBE", "program": "VASP 6.6.1", "in_general": "The crystal is relaxed with density functional theory in VASP, a plane-wave PAW code, using PBE, a GGA functional, with spin. DFT starts from a learned potential's guess (PET-MAD or PET-OMat) where that lies near the starting structure, and from the starting structure too where the guess goes far. A few collinear magnetic orders are tried wherever a moment survives, and the relaxation keeps the starting symmetry unless such an order lowers it. All this is at 0 K, for perfectly ordered crystals, without zero-point energy, spin–orbit coupling, a Hubbard U or long-range dispersion forces. VASP gives the energies, forces and stresses, and our own optimiser moves the atoms and the cell, with the stress corrected for the finite cutoff."}, "structure": {"cell": {"a": 7.065, "b": 4.529, "c": 5.585}, "sites": [["Y", "4c", 0.1814, 0.25, 0.1395], ["Pt", "4c", 0.043, 0.25, 0.6531]], "relaxed_in": "PBE", "starting_structure": "a calculated one from the Materials Project", "before_relaxation": {"space_group": "Pnma", "cell": {"a": 7.046, "b": 4.514, "c": 5.552}, "sites": [["Y", "4c", 0.182, 0.25, 0.1396], ["Pt", "4c", 0.0428, 0.25, 0.6529]]}}, "values": {"volume_Å3_per_atom": 22.34, "density_g_per_cm3": 10.55, "formation_energy_eV_per_atom": -1.267, "band_gap_eV": 0.0, "magnetic_order": "none"}, "notes_on_the_results": {"notes": ["Relaxed YPt: space group Pnma, 8 atoms in the primitive cell, 22.34 Å³ per atom, 10.55 g/cm³", "Neighbours: Y has 7 Pt at 2.89 to 3.03 Å. Pt has 7 Y at 2.89 to 3.03 Å and 2 Pt at 2.90 Å. The shortest Y–Y distance is 3.72 Å.", "Formation energy: −1.267 eV per atom, from hcp Y (space group P6_3/mmc) and fcc Pt (space group Fm-3m).", "Magnetism: no moments. No lower state came from starting with parallel or opposed spins.", "Band gap (PBE): none, so it is a metal. The density of states at the Fermi level, averaged over about 0.1 eV, is 0.61 per eV per atom."]}, "run_times": {"this_calculation": ["VASP, PBE single point, 10 runs (8 atoms): from 27 s (120 k-points, light settings) to 89 s (240 k-points) on 16 vCPUs, summing to 11 min.", "The learned potential PET-OMat, finite-difference Hessian to precondition DFT's relaxation, 2 runs (8 atoms): 9 to 10 s each on 4 vCPUs (AMD EPYC).", "VASP, PBE relaxation, 2 runs (8 atoms): 4.5 min (120 k-points, 6 steps) and 6.1 min (240 k-points, 3 steps) on 16 vCPUs.", "VASP, PBE single point with band energies (8 atoms, 240 k-points, bands at 150 k-points): 3.2 min on 16 vCPUs (Intel Xeon).", "Together these used 6.6 vCPU-hours."]}}